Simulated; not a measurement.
{"formula": "Ca2Rh2Tl3", "space_group": "C2/m", "property": "plasma frequency and Fermi velocity", "method": {"name": "r²SCAN", "program": "The DFT code and BoltzTraP2 26.3.1", "known_error": "In our tests on 28 metals, its plasma frequencies missed the measured ones by 13% in the median and were mostly too high, most of all in the magnets Fe and FeSn, at 1.7 and 2.6 times the measured."}, "notes": ["BoltzTraP2 interpolated the bands from 9182 irreducible k-points. The sums over the Fermi surface are at 300 K, without spin–orbit coupling. The plasma frequency is Drude's, unscreened. All electrons are taken to have one mean free path λ, which isn't calculated. Correlations that make electrons heavier are left out."], "structure": {"cell": {"a": 10.398, "b": 4.273, "c": 7.775, "beta": 111.14}, "sites": [["Ca", "4i", 0.35, 0, 0.2123], ["Rh", "4i", 0.3676, 0, 0.8001], ["Tl", "2a", 0, 0, 0], ["Tl", "4i", 0.1338, 0, 0.4512]], "relaxed_in": "r²SCAN", "starting_structure": "a calculated one from the Open Quantum Materials Database"}, "values": {"plasma_frequency_eV": 3.43, "rms_fermi_velocity_1e5_m_per_s": 5.28, "resistivity_times_mean_free_path_1e-16_ohm_m2": 23.9, "lowest_plasma_frequency_eV": 2.65, "highest_plasma_frequency_eV": 4.14, "resistivity_times_mean_free_path_along_best_axis_1e-16_ohm_m2": 16.6, "resistivity_times_mean_free_path_along_worst_axis_1e-16_ohm_m2": 39.3}, "ground_state": {"method": "r²SCAN", "program": "dft", "energy_above_hull_meV_per_atom": 4, "magnetic_order": "none"}, "notes_on_the_results": {"notes": ["The plasma frequency is 4.14 eV along b, 3.33 along c and 2.65 normal to the bc plane, with a root mean square of 3.43. On their own k-mesh, these sums have 0.37 states per eV and atom at the Fermi level.", "The resistivity times λ is 16.6 × 10⁻¹⁶ Ω m² along b, 25.0 at 7° from c and 39.3 at 7° from the normal to the bc plane, with a harmonic mean of 23.9."]}, "run_times": {"this_property": ["r²SCAN single point with band energies, 13 runs (7 atoms, 288 k-points): from 10 s (bands at 404 k-points) to 98 s (bands at 2,296 k-points) on 16 vCPUs, summing to 6.3 min.", "BoltzTraP2, band interpolation and Boltzmann transport, 4 runs (7 atoms, 3 bands): from 4 s (404 irreducible k-points) to 42 s (2,921 irreducible k-points) on 4 vCPUs (AMD EPYC), summing to 58 s.", "BoltzTraP2, band interpolation and Boltzmann transport (7 atoms, 3 bands, 9,182 irreducible k-points): 3.5 min on 32 vCPUs (AMD EPYC).", "Together these used 3.6 vCPU-hours."]}}